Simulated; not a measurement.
{"material": "amorphous Ge₂₇Se₇₃", "nominal_atomic_percent": {"Ge": 27.0, "Se": 73.0}, "how_its_cells_were_made": "A learned potential (a NEP) cooled 6 melts of about 100 atoms (starting temperature 1200 K) at 0.7 K/ps, under 0.3 GPa, and another, PET-MAD, annealed them. VASP, in r²SCAN+rVV10 without spin, then relaxed each glass's atoms and volume at 0 K. The melts were cooled under a load, which was chosen to bring six trial glasses near their measured densities. So fast a quench leaves more disorder than a real glass has, and the composition may really crystallise or unmix.", "cell": "Number 5 of 6. One cell's values scatter about the glass's.", "atoms_in_the_cell": {"Ge": 27, "Se": 73}, "structure": {"method": "A learned potential's quench, last relaxed in r²SCAN+rVV10 by our DFT code.", "cubic_cell_side_angstrom": 14.497, "positions_angstrom": {"Ge": [[9.03, 4.16, 7.92], [3.71, 13.0, 8.58], [7.56, 1.0, 13.81], [9.07, 12.86, 11.79], [8.49, 10.36, 5.35], [3.42, 11.86, 11.85], [5.28, 9.17, 5.57], [0.11, 5.25, 5.16], [11.76, 14.15, 3.16], [11.61, 2.03, 7.61], [9.89, 9.99, 10.03], [13.07, 1.84, 10.67], [0.17, 2.14, 13.77], [2.39, 5.14, 12.6], [11.59, 10.64, 7.16], [5.26, 5.23, 10.77], [2.34, 2.85, 6.95], [2.42, 6.76, 2.94], [11.03, 4.15, 4.77], [9.28, 2.13, 2.18], [3.77, 1.59, 4.52], [10.06, 7.77, 12.9], [0.58, 9.64, 1.61], [13.35, 11.66, 4.13], [2.49, 12.0, 0.17], [13.32, 5.2, 12.44], [5.81, 0.97, 2.38]], "Se": [[1.38, 11.39, 10.71], [13.14, 8.48, 2.26], [8.82, 4.33, 5.56], [6.56, 13.91, 0.82], [1.76, 0.95, 5.61], [12.37, 6.1, 5.05], [9.37, 8.27, 4.63], [8.49, 8.56, 11.29], [8.86, 11.47, 13.64], [6.92, 9.92, 7.08], [9.03, 6.27, 14.41], [2.58, 8.47, 1.29], [13.22, 9.8, 5.58], [1.63, 13.46, 9.64], [4.29, 5.75, 13.95], [7.32, 11.56, 3.68], [5.7, 9.9, 3.32], [6.05, 5.94, 8.66], [2.93, 5.39, 10.32], [3.57, 12.12, 6.37], [2.59, 12.68, 2.49], [8.11, 2.16, 8.78], [9.52, 0.84, 7.45], [12.71, 1.52, 2.05], [6.33, 3.07, 13.73], [8.34, 6.03, 9.17], [4.21, 3.6, 5.7], [0.28, 11.16, 14.34], [0.62, 6.63, 13.08], [7.92, 7.87, 1.2], [11.17, 13.96, 12.01], [12.51, 11.91, 8.96], [5.63, 6.91, 12.4], [1.02, 5.24, 1.77], [2.38, 2.91, 13.39], [0.8, 3.68, 3.51], [5.05, 11.8, 10.14], [10.76, 1.64, 11.11], [10.04, 12.03, 6.01], [14.09, 4.0, 10.54], [10.42, 8.79, 8.02], [12.05, 10.54, 10.87], [11.92, 11.93, 2.27], [11.29, 4.15, 8.59], [12.71, 7.96, 0.03], [11.49, 6.42, 11.5], [4.74, 0.63, 8.21], [14.3, 0.47, 12.13], [9.81, 1.34, 0.02], [13.13, 13.75, 5.12], [0.34, 0.83, 1.28], [10.91, 9.78, 13.89], [12.86, 3.65, 14.16], [3.61, 1.85, 2.16], [7.33, 14.49, 11.7], [9.57, 0.36, 3.75], [8.69, 11.97, 9.59], [4.03, 10.46, 13.67], [5.61, 0.07, 4.57], [7.08, 2.99, 2.34], [12.41, 2.34, 5.39], [0.61, 4.42, 7.34], [13.51, 0.94, 8.52], [4.79, 6.38, 3.21], [2.97, 13.8, 13.23], [5.15, 6.78, 5.47], [10.6, 4.1, 2.44], [3.22, 9.81, 6.59], [9.71, 8.85, 2.39], [1.35, 7.3, 4.96], [3.16, 2.12, 9.1], [5.77, 2.98, 11.37], [1.26, 11.05, 3.6]]}}, "density": {"method": "The volume that VASP's r²SCAN+rVV10 gave after the learned potential's quench.", "known_error": "It was about 4% under the measured density in 32 chalcogenide glasses and films.", "g_per_cm3": 4.21}, "thermal_conductivity": {"method": "Calculated by the harmonic theory of Allen and Feldman, in r²SCAN+rVV10 without spin, by our plane-wave PAW DFT code. That relaxed the cell's atoms again at its volume, to 0.003 eV/Å, and found its force constants by perturbation theory, at 300 eV and Γ. They were interpolated to 4×4×4 wavevectors, with the long-ranged forces of the Born charges. A mode's diffusivity sums its couplings to the others by the heat flux, and we gave that sum's delta function a Gaussian's standard deviation of 0.39 meV, which is four spacings of the lower half of the modes. The modes have Bose–Einstein statistics, and the structure is frozen at every temperature. Anharmonicity, the long free paths of sound waves, any electrons' heat and a film's interfaces are left out.", "known_error": "It usually reads low, and it failed its check on changes. For about 35 chalcogenide glasses and films at room temperature, it gave a median of about 0.75 of the measured value, and 0.6 to 1.15 for eight in ten. Most bulk selenides read about 0.7, as did Ge₂Sb₂Te₅, the best-measured film, while one laboratory's films and two Te-rich glasses mostly read high. It followed the changes among bulk Ge–Ga–Se glasses, but among like tellurides it did worse than assuming none. Other temperatures are unchecked, and many such glasses soften or crystallise below 600 K.", "at_300_k_w_per_m_k": 0.139, "along_x_y_and_z_at_300_k_w_per_m_k": [0.136, 0.121, 0.159], "by_temperature_w_per_m_k": {"100 K": 0.121, "150 K": 0.131, "200 K": 0.135, "250 K": 0.137, "300 K": 0.139, "400 K": 0.14, "500 K": 0.141, "600 K": 0.141}}, "dielectric_response": {"method": "Perturbation theory in r²SCAN+rVV10 by our DFT code, on one shifted k-point, with the ions' part from the harmonic modes at Γ. One soft mode can dominate that part in a cell.", "known_error": "These weren't checked against measurements, and defect levels in a quenched cell's gap can inflate them. In 99 chalcogenide cells the electronic constant was a median 6% above that of a method in VASP, and the static one 9%.", "electronic_dielectric_constant": 6.43, "static_dielectric_constant": 9.13, "mean_born_charges_e": {"Ge": 2.41, "Se": -0.89}}, "run_times": ["r²SCAN+rVV10 relaxation, perturbation theory with a field and Allen–Feldman sums in our DFT code (100 atoms): 792 s on 16 vCPUs (AMD EPYC)."]}